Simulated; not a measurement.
{"material": "amorphous SiO₂/largely crystalline HfO₂ with an oxide layer of 50% Sm and 50% V", "family": "dipole layers between amorphous silica and largely crystalline hafnia", "design": {"dopant": "Sm", "codopant": "V", "share": 50}, "added_cations_1e14_per_cm2": {"Sm": 3.63, "V": 3.63}, "method": "Learned potentials made this structure. NEP89 quenched the two films, and PET-MAD relaxed them, and then, with every mass set to 25 u, melted the middle of the stack at 5000 K, held it at 3200 K for 4.5 ps, cooled it to 1400 K in 9 ps and then to 100 K, and relaxed it. r²SCAN in our DFT code at 500 eV (PAW, Γ point, dipole correction) then relaxed it for up to 12 steps, towards 0.12 eV/Å. Atoms tagged 0 stayed where the potentials put them, and those tagged 2 moved as one body. The undoped stacks' and crystalline oxides' values were calculated beforehand in our DFT code, with the same PAW files. A threshold shift is the vacuum step of a blank, which is the same stack with a layer of HfO₂, less this stack's. The learned potential is poor for open 4f shells, so it melted Y in place of Sm, and only the DFT relaxation tells the two apart. There Sm is trivalent, with its 4f electrons held in the core, so their levels are left out of the gap.", "check_against_measurements": "This method missed its check: for six elements, differences between mean shifts were 0.32 V off, where 0.25 was allowed and predicting no change gives 0.44. That supports a large change's direction, and not its size. The other quantities are unchecked. No measured shift was compared for Sm. No measured shift was compared for V.", "limits": "There is no silicon channel, gate metal or fixed charge, and the layer was put at the interface by hand. The potentials have no explicit long-range electrostatics. PET-MAD's energies favour large dipoles more than r²SCAN's do, so it probably exaggerates differences between layers. The slab's free faces can set its gap. The melt's height is fixed by an assumed volume for each oxide, which the added thickness mostly repeats.", "note": "This is one small glass. Its step scatters from glass to glass by 0.6 to 1.2 V, depending on the layer, so only the mean of many is a prediction. A state's shares are as our DFT code divides it among the atoms, and another division would give other shares.", "caution": "Some of these results are doubtful; see the notes after them.", "zero_of_the_shifts": "The blank only adds HfO₂ to HfO₂, which should shift nothing, yet its vacuum step lies 0.26 ± 0.05 V from that of the stack with no layer, for an unknown cause. So the zero of these shifts is unsure by about that much, and those from the blank were mostly more negative than the measured ones. This layer's mean shift is negative from the blank and positive from the stack with no layer, so the calculation doesn't show which way it moves a threshold.", "threshold_shift_of_all_cells_V": {"mean": -0.241, "standard_error": 0.066, "cells": 127, "mean_from_the_stack_with_no_layer": 0.026}, "r2SCAN": {"vacuum_step_hafnia_less_silica_eV": -1.268, "slab_gap_eV": 2.516, "highest_filled_state_shares": {"O": 0.96, "Si": 0.0, "Hf": 0.04, "Sm": 0.0, "V": 0.0}, "lowest_empty_state_shares": {"O": 0.26, "Si": 0.02, "Hf": 0.0, "Sm": 0.0, "V": 0.71}, "threshold_shift_V": 0.494, "largest_force_left_eV_per_angstrom": 0.075, "dopants": {"Sm": {"effective_coordination_number": 5.55, "oxygen_bond_angstrom": 2.35, "share_of_its_oxygens_on_Si": 0.62, "share_of_its_oxygens_on_Hf": 0.67}, "V": {"effective_coordination_number": 3.91, "oxygen_bond_angstrom": 1.726, "share_of_its_oxygens_on_Si": 0.47, "share_of_its_oxygens_on_Hf": 0.35}}, "Si_O_Si_bridges": 37, "oxygens_on_one_Si": 22, "O_O_bonds": 0}, "structure_from_the_learned_potentials": {"cell_angstrom": [10.5, 10.5, 30.0], "elements": "O O O O O O Si O O O O Si O Si O O O O O O Si Si O O O Si O O Si Si O O Si O O O Si Si O O O Si O Si O Si O O O O O Si Si Si O O Si Si O Si O Si O Si O O O Si O O O Si O O O Hf O O O Hf Hf Hf O O O Hf Hf O O O O O O O O O O O Hf O O Hf O Hf O Hf O O Hf Hf O O Hf O O Hf Hf Hf O O O O O Hf Hf Hf O O O O O O Hf O O O Hf Hf O O Hf Hf O O O O Sm Sm O V O V O O O V O O Sm O O O O Sm V O O O", "tags": "100011010110110101000100011010111101001101001011100110001101101100100010121122221211212212122221111112212112212121122112222121111212211211122212111111111111111111111111", "positions_angstrom": [[0.117, 7.719, 12.985], [0.661, 9.747, 8.335], [6.392, 0.08, 6.071], [7.056, 6.276, 7.96], [9.832, 1.769, 12.009], [6.609, 4.171, 9.669], [3.548, 4.322, 8.582], [5.638, 7.19, 18.777], [1.014, 5.761, 5.712], [1.855, 8.948, 10.843], [7.235, 5.406, 14.092], [2.032, 4.522, 6.011], [6.91, 8.364, 11.024], [6.762, 9.716, 10.105], [0.21, 8.219, 6.217], [8.893, 2.206, 9.606], [8.786, 9.761, 7.06], [3.213, 5.106, 9.986], [6.623, 9.384, 8.485], [3.448, 2.837, 9.23], [7.683, 5.137, 8.891], [6.6, 8.428, 12.647], [4.848, 4.446, 7.613], [6.923, 8.059, 6.135], [3.56, 4.6, 5.36], [10.31, 5.914, 9.616], [1.88, 5.632, 12.176], [0.083, 6.417, 8.124], [1.641, 10.092, 9.672], [8.781, 2.547, 8.085], [6.008, 9.888, 12.968], [0.61, 4.545, 9.976], [2.531, 7.334, 14.923], [1.576, 8.359, 15.768], [0.452, 0.403, 5.957], [1.841, 3.14, 11.73], [10.4, 6.648, 6.514], [6.131, 1.59, 6.638], [7.521, 2.694, 11.704], [6.795, 8.078, 16.69], [1.228, 3.154, 5.562], [1.934, 4.606, 10.918], [7.602, 1.926, 7.197], [0.953, 1.858, 6.524], [0.425, 6.996, 10.598], [5.069, 4.354, 6.006], [8.73, 5.776, 9.953], [7.932, 8.251, 13.633], [5.054, 2.48, 11.347], [2.431, 1.623, 7.133], [10.278, 2.245, 7.578], [0.951, 1.692, 11.894], [8.55, 1.644, 11.045], [3.51, 1.493, 8.325], [5.62, 2.829, 5.686], [5.017, 1.381, 7.791], [6.703, 6.739, 17.566], [6.247, 3.55, 11.15], [8.871, 6.285, 6.027], [5.821, 5.621, 13.368], [1.082, 0.855, 10.527], [7.275, 6.494, 6.369], [5.896, 4.883, 11.943], [9.798, 3.12, 15.16], [2.263, 4.556, 7.623], [8.531, 4.134, 7.953], [8.004, 0.151, 10.683], [10.399, 9.663, 6.89], [6.222, 5.468, 5.614], [3.064, 0.186, 9.134], [2.119, 5.752, 15.144], [7.186, 9.444, 6.95], [3.991, 3.674, 20.46], [3.971, 10.298, 24.628], [7.46, 1.71, 20.964], [8.891, 8.542, 20.584], [9.207, 2.651, 22.626], [7.467, 7.858, 24.583], [7.473, 10.3, 24.631], [5.718, 3.899, 24.211], [4.653, 5.305, 19.568], [7.47, 1.24, 23.106], [9.384, 4.576, 20.231], [1.476, 4.221, 19.918], [3.969, 2.605, 24.578], [9.186, 2.571, 20.416], [3.973, 6.485, 23.105], [9.22, 0.121, 22.817], [0.644, 6.703, 20.847], [3.968, 5.048, 24.636], [6.249, 4.012, 19.308], [2.213, 2.645, 22.625], [0.474, 5.045, 24.64], [9.215, 7.899, 22.625], [5.722, 0.122, 22.813], [7.455, 7.036, 20.985], [10.39, 4.097, 13.96], [7.201, 9.55, 20.414], [1.961, 8.402, 20.528], [3.894, 9.05, 19.893], [4.123, 6.636, 20.971], [5.723, 9.15, 24.203], [5.716, 2.648, 22.622], [4.036, 5.234, 16.136], [7.468, 5.05, 24.64], [7.627, 3.992, 17.576], [5.196, 1.478, 18.54], [0.464, 2.603, 24.581], [9.217, 3.9, 24.215], [0.053, 7.85, 17.283], [5.722, 5.369, 22.821], [3.47, 5.451, 18.069], [7.47, 6.488, 23.11], [3.931, 1.25, 21.023], [0.43, 1.692, 20.903], [2.224, 9.147, 24.203], [0.474, 6.482, 23.108], [8.134, 8.954, 15.516], [6.442, 2.782, 16.317], [2.229, 7.894, 22.618], [7.463, 2.607, 24.583], [3.977, 7.856, 24.576], [9.222, 5.373, 22.828], [2.327, 2.412, 20.454], [3.97, 1.236, 23.103], [3.738, 1.799, 17.269], [0.338, 9.364, 20.809], [9.302, 7.227, 15.83], [9.033, 4.178, 16.116], [0.479, 7.853, 24.575], [6.977, 0.136, 15.629], [2.222, 5.367, 22.818], [9.221, 9.152, 24.208], [7.974, 5.931, 18.084], [1.756, 8.231, 18.511], [0.472, 10.294, 24.634], [5.727, 8.26, 20.584], [5.595, 2.283, 20.297], [5.841, 1.801, 13.799], [2.218, 0.119, 22.814], [0.469, 1.235, 23.108], [2.22, 3.899, 24.211], [1.419, 1.304, 13.388], [5.723, 7.898, 22.618], [3.137, 0.091, 16.489], [3.914, 7.352, 15.841], [2.065, 3.729, 14.056], [3.643, 8.712, 17.612], [9.306, 8.332, 18.693], [5.133, 0.808, 12.136], [8.637, 2.066, 14.642], [0.3, 5.373, 19.702], [5.93, 5.473, 16.833], [5.612, 7.211, 13.043], [2.34, 1.878, 18.566], [6.942, 1.735, 15.05], [9.87, 9.734, 16.183], [0.297, 5.936, 18.115], [9.2, 6.022, 14.096], [5.425, 0.008, 10.533], [3.628, 0.508, 12.447], [4.547, 5.024, 14.168], [8.661, 2.618, 18.535], [1.146, 0.204, 15.295], [1.405, 7.563, 11.992], [0.615, 2.334, 15.685], [3.395, 3.304, 15.954], [2.629, 7.806, 13.373]]}, "structure_after_r2SCAN": {"cell_angstrom": [10.5, 10.5, 30.0], "elements": "O O O O O O Si O O O O Si O Si O O O O O O Si Si O O O Si O O Si Si O O Si O O O Si Si O O O Si O Si O Si O O O O O Si Si Si O O Si Si O Si O Si O Si O O O Si O O O Si O O O Hf O O O Hf Hf Hf O O O Hf Hf O O O O O O O O O O O Hf O O Hf O Hf O Hf O O Hf Hf O O Hf O O Hf Hf Hf O O O O O Hf Hf Hf O O O O O O Hf O O O Hf Hf O O Hf Hf O O O O Sm Sm O V O V O O O V O O Sm O O O O Sm V O O O", "tags": "100011010110110101000100011010111101001101001011100110001101101100100010121122221211212212122221111112212112212121122112222121111212211211122212111111111111111111111111", "positions_angstrom": [[0.032, 8.017, 12.94], [0.661, 9.747, 8.335], [6.392, 0.08, 6.071], [7.056, 6.276, 7.96], [9.816, 1.865, 11.988], [6.597, 4.229, 9.712], [3.548, 4.322, 8.582], [5.556, 7.8, 18.742], [1.014, 5.761, 5.712], [1.804, 9.061, 10.815], [7.028, 5.748, 14.326], [2.032, 4.522, 6.011], [6.738, 8.513, 11.01], [6.768, 9.839, 10.07], [0.21, 8.219, 6.217], [8.864, 2.276, 9.619], [8.786, 9.761, 7.06], [3.226, 5.161, 9.955], [6.623, 9.384, 8.485], [3.448, 2.837, 9.23], [7.683, 5.137, 8.891], [6.442, 8.635, 12.617], [4.848, 4.446, 7.613], [6.923, 8.059, 6.135], [3.56, 4.6, 5.36], [10.262, 6.007, 9.626], [1.868, 5.816, 12.117], [0.083, 6.417, 8.124], [1.606, 10.184, 9.645], [8.781, 2.547, 8.085], [5.909, 10.123, 12.936], [0.587, 4.667, 9.981], [2.419, 7.688, 14.835], [1.51, 8.694, 15.756], [0.452, 0.403, 5.957], [1.812, 3.294, 11.671], [10.4, 6.648, 6.514], [6.131, 1.59, 6.638], [7.384, 2.575, 11.676], [6.623, 8.522, 16.567], [1.228, 3.154, 5.562], [1.925, 4.751, 10.882], [7.602, 1.926, 7.197], [0.953, 1.858, 6.524], [0.294, 7.141, 10.594], [5.069, 4.354, 6.006], [8.693, 5.815, 9.954], [7.792, 8.52, 13.573], [4.908, 2.762, 11.395], [2.431, 1.623, 7.133], [10.278, 2.245, 7.578], [0.943, 1.844, 11.82], [8.538, 1.647, 11.029], [3.51, 1.493, 8.325], [5.62, 2.829, 5.686], [5.017, 1.381, 7.791], [6.572, 7.248, 17.53], [6.238, 3.657, 11.203], [8.871, 6.285, 6.027], [5.726, 5.832, 13.405], [1.062, 0.986, 10.457], [7.275, 6.494, 6.369], [6.102, 4.991, 12.069], [9.666, 3.5, 15.076], [2.263, 4.556, 7.623], [8.531, 4.134, 7.953], [8.122, 0.121, 10.635], [10.399, 9.663, 6.89], [6.222, 5.468, 5.614], [3.064, 0.186, 9.134], [1.987, 6.128, 15.111], [7.186, 9.444, 6.95], [3.772, 4.356, 20.344], [3.74, 11.064, 24.597], [7.241, 2.406, 20.956], [8.691, 9.217, 20.524], [8.977, 3.417, 22.595], [7.237, 8.624, 24.551], [7.242, 11.066, 24.599], [5.488, 4.665, 24.179], [4.478, 5.978, 19.504], [7.239, 2.006, 23.074], [9.193, 5.252, 20.206], [1.318, 4.955, 19.932], [3.738, 3.371, 24.546], [8.963, 3.259, 20.401], [3.743, 7.251, 23.073], [8.99, 0.887, 22.785], [0.395, 7.432, 20.807], [3.737, 5.814, 24.605], [6.079, 4.656, 19.283], [1.983, 3.411, 22.594], [0.243, 5.811, 24.609], [8.985, 8.665, 22.594], [5.492, 0.888, 22.782], [7.245, 7.727, 20.963], [10.255, 4.412, 13.839], [7.01, 10.224, 20.32], [1.727, 9.134, 20.478], [3.695, 9.674, 19.856], [3.966, 7.284, 20.921], [5.492, 9.916, 24.171], [5.485, 3.414, 22.591], [3.9, 5.68, 16.107], [7.238, 5.816, 24.609], [7.479, 4.506, 17.474], [5.048, 2.093, 18.553], [0.233, 3.369, 24.55], [8.987, 4.666, 24.184], [-0.144, 8.386, 17.267], [5.491, 6.135, 22.789], [3.313, 6.325, 17.979], [7.24, 7.254, 23.079], [3.702, 1.971, 21.005], [0.206, 2.417, 20.895], [1.993, 9.913, 24.172], [0.243, 7.248, 23.076], [7.979, 9.359, 15.413], [6.327, 3.243, 16.243], [1.999, 8.66, 22.587], [7.232, 3.372, 24.552], [3.747, 8.622, 24.545], [8.991, 6.139, 22.797], [2.102, 3.108, 20.426], [3.739, 2.002, 23.072], [3.536, 2.23, 17.343], [0.105, 10.1, 20.721], [9.147, 7.684, 15.811], [8.953, 4.581, 16.053], [0.248, 8.619, 24.543], [6.886, 0.57, 15.645], [1.991, 6.133, 22.786], [8.99, 9.917, 24.177], [7.86, 6.437, 17.986], [1.502, 8.861, 18.494], [0.241, 11.06, 24.602], [5.541, 8.938, 20.541], [5.393, 2.976, 20.273], [5.644, 2.071, 13.796], [1.988, 0.885, 22.783], [0.238, 2.001, 23.076], [1.989, 4.664, 24.179], [1.444, 1.483, 13.302], [5.492, 8.663, 22.587], [3.037, 0.52, 16.514], [3.867, 7.732, 15.608], [2.009, 4.057, 14.007], [3.502, 8.996, 17.541], [9.08, 8.854, 18.655], [5.075, 1.048, 12.068], [8.47, 2.486, 14.557], [0.104, 6.057, 19.689], [5.743, 5.958, 16.886], [5.477, 7.392, 12.974], [2.109, 2.416, 18.594], [6.789, 2.138, 15.015], [9.705, 10.14, 16.133], [0.136, 6.488, 18.068], [9.06, 6.374, 14.08], [5.563, 0.349, 10.454], [3.574, 0.634, 12.208], [4.392, 5.249, 14.128], [8.479, 3.198, 18.516], [1.077, 0.55, 15.268], [1.303, 7.747, 11.946], [0.493, 2.728, 15.59], [3.257, 3.76, 16.088], [2.53, 8.081, 13.276]]}, "notes_on_the_results": {"known_limit": "Where our DFT code holds a lanthanide's 4f shell in the core, it uses pslibrary's PAW files with an added f projector. That projector was set by agreement with VASP, so a repeat in VASP isn't wholly independent. "}, "run_times": ["melt and quench of 2 cells with the learned potential PET-MAD, 64 runs (168 atoms): 2,203 to 5,305 s each on 4 vCPUs (AMD EPYC, Intel Xeon).", "r²SCAN relaxation in our DFT code, 128 runs (168 atoms): 153 to 782 s each on 16 vCPUs (AMD EPYC, Intel Xeon).", "HSE06 single point in our DFT code, 4 runs (168 atoms): 536 to 917 s each on 16 vCPUs (AMD EPYC)."]}